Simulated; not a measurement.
{"formula": "Bi2TeSeI2", "space_group": "Pm", "property": "band gap", "method": {"name": "HSE06, without phonons or spin–orbit coupling, but for the values that name the coupling", "program": "dft", "known_error": "In our tests on 56 compounds of Tl, Pb or Bi, HSE06 without spin–orbit coupling missed the measured gap by 0.5 eV on average, and was usually too wide."}, "notes": ["HSE06's band edges were sought on its k-mesh, at points where the ground state's bands lie at or near their edges, and where its own levels pointed to a narrower gap. So a place that symmetry doesn't fix is usually taken from those bands, and is only rough.", "The change that spin–orbit coupling makes to the gap is from HSE06 made self-consistent with it.", "The gap with the coupling is the one to compare with measurement.", "In our tests on 16 gaps under 4 eV, HSE06 with the coupling was 0.2 eV narrower than measured on average, and it can be 1 eV narrower in an ionic crystal.", "Coordinates of k are in the reciprocal axes of the conventional cell."], "structure": {"cell": {"a": 6.876, "b": 4.287, "c": 7.598, "beta": 90.78}, "sites": [["Bi", "1a", 0, 0, 0], ["Bi", "1b", 0.0327, 0.5, 0.4473], ["Te", "1a", 0.2937, 0, 0.2986], ["Se", "1b", 0.7816, 0.5, 0.1493], ["I", "1a", 0.7398, 0, 0.6328], ["I", "1b", 0.2891, 0.5, 0.8162]], "relaxed_in": "r²SCAN+rVV10", "starting_structure": "a calculated one from the Open Quantum Materials Database"}, "values": {"band_gap_eV": 1.8, "gap_type": "indirect", "valence_top_at": "near k = (0.13, 0.02, −0.37)", "conduction_bottom_at": "zone-boundary point k = (0.5, 0, 0)", "least_direct_gap_eV": 2.0, "least_direct_gap_at": "zone-boundary point k = (0.5, 0, 0)", "band_gap_with_spin_orbit_eV": 0.79, "least_direct_gap_with_spin_orbit_eV": 0.92}, "ground_state": {"method": "r²SCAN+rVV10", "program": "dft", "energy_above_hull_meV_per_atom": 12, "band_gap_eV": 1.52, "band_gap_with_spin_orbit_eV": 0.61, "magnetic_order": "none"}, "run_times": {"this_property": ["HSE06 single point with band energies, 2 runs (6 atoms): 23 s (18 k-points, bands at 4 k-points) and 24 s (48 k-points, bands at 7 k-points) on 16 vCPUs (Intel Xeon).", "HSE06+SOC single point with band energies (6 atoms, 18 k-points, bands at 4 k-points): 90 s on 16 vCPUs (AMD EPYC).", "Together these used 37 vCPU-minutes."]}}